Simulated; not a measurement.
{"formula": "Ba2Pd12Si7", "space_group": "P-6", "property": "plasma frequency and Fermi velocity", "method": {"name": "r²SCAN", "program": "The DFT code and BoltzTraP2 26.3.1", "known_error": "In our tests on 28 metals, its plasma frequencies missed the measured ones by 13% in the median and were mostly too high, most of all in the magnets Fe and FeSn, at 1.7 and 2.6 times the measured."}, "notes": ["BoltzTraP2 interpolated the bands from 1344 irreducible k-points. The sums over the Fermi surface are at 300 K, without spin–orbit coupling. The plasma frequency is Drude's, unscreened. All electrons are taken to have one mean free path λ, which isn't calculated. Correlations that make electrons heavier are left out."], "structure": {"cell": {"a": 10.25, "c": 3.844}, "sites": [["Ba", "1a", 0, 0, 0], ["Ba", "1d", "1/3", "2/3", 0.5], ["Pd", "3j", 0.1004, 0.3898, 0], ["Pd", "3j", 0.402, 0.2145, 0], ["Pd", "3k", 0.0484, 0.7635, 0.5], ["Pd", "3k", 0.5363, 0.0998, 0.5], ["Si", "1e", "2/3", "1/3", 0], ["Si", "3j", 0.0574, 0.6171, 0], ["Si", "3k", 0.2753, 0.0415, 0.5]], "relaxed_in": "r²SCAN", "starting_structure": "a calculated one from the Alexandria database"}, "values": {"plasma_frequency_eV": 2.51, "rms_fermi_velocity_1e5_m_per_s": 3.13, "resistivity_times_mean_free_path_1e-16_ohm_m2": 26.6, "lowest_plasma_frequency_eV": 2.08, "highest_plasma_frequency_eV": 3.21, "resistivity_times_mean_free_path_along_best_axis_1e-16_ohm_m2": 17.8, "resistivity_times_mean_free_path_along_worst_axis_1e-16_ohm_m2": 35.4}, "ground_state": {"method": "r²SCAN", "program": "dft", "energy_above_hull_meV_per_atom": 69, "magnetic_order": "none"}, "notes_on_the_results": {"notes": ["The plasma frequency is 2.08 eV in the ab plane and 3.21 along c, with a root mean square of 2.51. On their own k-mesh, these sums have 0.41 states per eV and atom at the Fermi level.", "The resistivity times λ is 35.4 × 10⁻¹⁶ Ω m² in the ab plane and 17.8 along c, with a harmonic mean of 26.6."]}, "run_times": {"this_property": ["r²SCAN single point with band energies, 10 runs (21 atoms, 160 k-points): from 31 s (bands at 35 k-points) to 3.0 min (bands at 320 k-points) on 16 vCPUs (Intel Xeon), summing to 18 min.", "BoltzTraP2, band interpolation and Boltzmann transport, 5 runs (21 atoms, 8 bands): from 2 s (195 irreducible k-points) to 11 s (1,344 irreducible k-points) on 4 vCPUs (AMD EPYC), summing to 22 s.", "Together these used 4.8 vCPU-hours."]}}